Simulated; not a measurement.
{"fragment": "MoBr3", "formula": "MoBr3", "face": "tetragonal MoSi₂(112)", "about": "Part of a network of reactions for the thermal atomic layer deposition of MoSi2 on itself. The slab was cut from the crystal at rev-vdW-DF2's lattice (a = 3.215, c = 7.867 Å), and is 8.3 Å thick, with its lowest 57% of atoms held and Si outermost. In rev-vdW-DF2 it had the lowest surface energy of 19 endings of 9 low-index faces that aren't polar, each in its smallest cell, at chemical potentials midway between those of the film's equilibria with its two neighbouring solids. In rev-vdW-DF2's tests of this slab with Cl, CO and an adatom, a finer k-mesh than the energies' moved an energy of adsorption by up to 0.02 eV (1.8%), a wider cell (where the site was the same) by 0.03 eV (2.3%), and more held layers by 0.09 eV (7.4%), where the percentages are of those energies' mean size. Its outer atoms shift off their symmetric places, in patterns that lie within 0.02 eV a cell of one another. The film is taken to be this form of the crystal, though it may grow in another, or be amorphous.", "method": "Plane-wave PAW DFT. rev-vdW-DF2 made the structures and vibrations, from starts that learned potentials proposed, and r²SCAN+rVV10, optB88-vdW and RPBE are single points on those structures. optB88-vdW is close kin to rev-vdW-DF2, so their agreement shows little, and RPBE has no dispersion, so it binds large fragments too weakly. A star marks what is adsorbed. Each fragment is alone in its cell on a clean face, where a film that grows is crowded and rough. Energies are electronic, with no zero-point energy unless they say so. The slab is Mo24Si60, with its lowest 48 atoms held, in a cell of 1.24 nm² by 25 Å, with a dipole correction. Its k-mesh is 2×2 shifted for structures and 3×3 for energies, which are extrapolated from a Gaussian smearing of 0.2 eV. Each energy had a search for lower electronic states. rev-vdW-DF2's also tested for a magnet, and the other methods have spin only where it found one. Free molecules and solids were relaxed in rev-vdW-DF2 too, in cells and meshes of their own, and each method has one cutoff for them and the slab. Atoms count as bonded within 1.22 times the sum of their covalent radii plus 0.1 Å, and hollows of different stacking aren't told apart. Wavenumbers are with the slab held still, so by the reduced mass the stretch of a bond to one of its atoms is too low, by up to about half where that atom is much the lighter.", "search": "The learned potential PET-MAD relaxed 112 starts, which were made by docking it at random sites. It then tried 64 changes to the lowest. Another learned potential relaxed 144 more starts. DFT relaxed 2 of the proposed structures.", "known_errors": ["Against 9 binding energies of H, O and small molecules on Ru, Rh and Ir, derived from measurements, the mean absolute error was 0.33 eV (29% of the mean size) in rev-vdW-DF2, 0.49 (43%) in r²SCAN+rVV10, 0.33 (29%) in optB88-vdW and 0.29 (25%) in RPBE. In rev-vdW-DF2, all of them were too strong. RPBE's error is mostly that of NH₃ and two alkanes, which it binds too weakly or not at all. In rev-vdW-DF2, 7 differences between them of over 0.2 eV (0.61 on average) were 25% off, and 100% had the right sign. So rev-vdW-DF2 missed our pass mark (0.2 eV and 25%, with differences under 50% off and 85% right in sign). Trends between faces are barely tested. No measured case had a halogen, a precursor or a large ligand, or was on Mo or a compound.", "In all 26 whole reactions that were checked against tabulated enthalpies (of metal halides, carbonyls and RuO₄), all four methods put the way from the gaseous precursor to the film too far uphill, by a mean 1.6 to 1.9 eV a molecule (47% to 57% of the mean size). Their spread doesn't show this error, and how it's shared among the steps is unknown.", "A random 75 early fragments were searched again, about three times as hard and from another seed. In rev-vdW-DF2 that found a state over 0.1 eV lower (3% of a mean formation energy) in 6 of them, by at most 0.8 eV. The larger ones among them had had about 50 to 65 starts on PET-MAD, where later ones have 112."], "first_starts_that_became_something_else_on_PET-MAD": {"MoBr2* + Br*": 44, "MoBr* + 2 Br*": 1}, "adsorption_energy_eV": {"reaction": "MoBr3(g) → MoBr3*", "unpaired_electrons_in_the_gas": 3, "rev-vdW-DF2": -5.16, "r²SCAN+rVV10": -5.07, "optB88-vdW": -4.98, "RPBE": -3.67, "range": "1.49 eV, 32% of their mean size (0.18 eV without RPBE)", "signs": "agree"}, "formation_energy_eV": {"reaction": "Mo(solid) + 3 HBr(g) → MoBr3* + 1.5 H2(g)", "rev-vdW-DF2": -4.28, "r²SCAN+rVV10": -4.63, "optB88-vdW": -4.41, "RPBE": -3.32, "range": "1.31 eV, 31% of their mean size (0.35 eV without RPBE)", "signs": "agree"}, "desorption": {"about": "Whole, by detailed balance with an ideal gas, assuming that every collision sticks with no barrier, on 15 sites a nm². It may react sooner. The adsorbate's atoms vibrate harmonically on a rigid slab, with imaginary modes and those under 50 cm⁻¹ raised to that, which understates the entropy of what is loosely bound.", "°C": [200, 300, 400], "rev-vdW-DF2_zero_point_change_on_adsorbing_eV": 0.03, "free_energy_of_adsorption_at_10_Pa_eV": {"rev-vdW-DF2": [-3.67, -3.38, -3.09], "r²SCAN+rVV10": [-3.59, -3.29, -3.0], "optB88-vdW": [-3.5, -3.2, -2.91], "RPBE": [-2.19, -1.89, -1.6]}, "log10_rate_constant_per_s": {"rev-vdW-DF2": [-35.5, -26.1, -19.5], "r²SCAN+rVV10": [-34.6, -25.4, -18.9], "optB88-vdW": [-33.6, -24.5, -18.2], "RPBE": [-19.7, -13.1, -8.4], "range": [15.8, 13.0, 11.1], "range_without_RPBE": [1.9, 1.6, 1.3]}}, "in_rev-vdW-DF2": {"bonded": "Mo to 2 Mo and 5 Si; Br to 1 Si (×3)", "bonds_to_the_slab_Å": {"Mo1–Si(s)": [2.46, 2.5, 2.51, 2.52, 2.59], "Mo1–Mo(s)": [3.18, 3.2], "Br2–Si(s)": [2.36], "Br3–Si(s)": [2.37], "Br4–Si(s)": [2.76]}, "own_bonds_Å": {"Mo1–Br2": 2.82, "Mo1–Br3": 2.81, "Mo1–Br4": 2.67}, "bader_charge_e": -1.15, "bader_charges_e": {"Mo1": 0.45, "Br2": -0.55, "Br3": -0.55, "Br4": -0.5}, "work_function_eV": {"clean": 4.58, "with_it": 5.17}, "d_band_centre_of_the_bonded_atoms_when_clean_eV": -0.28, "largest_move_of_a_slab_atom_Å": 0.31, "wavenumbers_cm-1": "34 52 52 66 75 89 127 159 162 194 205 252", "poses_and_their_eV_above_it_on_the_structures_mesh": [["Mo to 2 Mo and 5 Si; Br to 1 Si (×3)", 0.0], ["Mo to 2 Mo and 5 Si; Br to 1 Si; Br to 1 Mo and 1 Si", 0.83]], "structure_Å": "Mo1 0.00 0.00 0.76; Br2 -2.14 0.68 2.47; Br3 0.68 -2.13 2.46; Br4 1.48 1.48 2.41; Si(s) -0.02 0.00 -1.75; Mo(s) -0.80 2.44 -1.16; Mo(s) 2.42 -0.77 -1.16; Si(s) -1.62 -1.61 -0.47; Si(s) 1.56 1.55 -0.35; Si(s) -2.30 0.76 0.11; Si(s) 0.76 -2.31 0.10"}, "run_times": ["a search for a fragment's poses with the learned potential PET-MAD (88 atoms): 560 s on 16 vCPUs (AMD EPYC).", "relaxations with a learned potential, and not DFT (88 atoms): 29 s on one shared H100.", "rev-vdW-DF2 relaxation of a slab, 3 runs (84 to 88 atoms): 23 to 172 s each on 16 vCPUs (AMD EPYC).", "rev-vdW-DF2 single point on a slab, with a search for lower electronic states, 3 runs (84 to 88 atoms): 16 to 258 s each on 16 vCPUs (AMD EPYC).", "r²SCAN+rVV10 single point on a slab, with a search for lower electronic states, 2 runs (84 to 88 atoms): 92 to 133 s each on 16 vCPUs (AMD EPYC).", "optB88-vdW single point on a slab, with a search for lower electronic states, 2 runs (84 to 88 atoms): 29 to 52 s each on 16 vCPUs (AMD EPYC).", "RPBE single point on a slab, with a search for lower electronic states, 2 runs (84 to 88 atoms): 41 s each on 16 vCPUs (AMD EPYC).", "rev-vdW-DF2 force constants of an adsorbate by finite differences in the DFT code (88 atoms): 314 s on 16 vCPUs (AMD EPYC)."]}